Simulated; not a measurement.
{"formula": "Pd3CrSe4", "space_group": "P-43m", "property": "magnetic moments under pressure", "method": {"name": "r²SCAN, from cells of slightly less and more volume with the shape and atoms relaxed, at 0 K", "program": "dft", "known_error": "In our tests of r²SCAN on three strongly magnetic metals, the net moment's fall with pressure was within 12% of the measured one in two of them, but three times too small in YFe₂, and in 29 crystals whose d ln m/d ln V was 1 or more, another meta-GGA found no magnetic order in half, and typically differed by a factor of two in the rest."}, "notes": ["The remaining notes are on the crystal's structure and ground state.", "Without a U, r²SCAN can turn an insulating sulfide or selenide with moments into a metal, as r²SCAN did GaV₄S₈ in our tests, though most such metals had no gap in HSE06 either."], "caution": "Some of these results are doubtful; see the notes after them.", "values": {"log_moment_slope_with_log_volume": null, "hydrostatic_bulk_modulus_GPa": null}, "structure": {"cell": {"a": 5.796}, "sites": [["Pd", "3c", 0, 0.5, 0.5], ["Cr", "1b", 0.5, 0.5, 0.5], ["Se", "4e", 0.2683, 0.2683, 0.2683]], "relaxed_in": "r²SCAN", "starting_structure": "a calculated one from the Alexandria database"}, "ground_state": {"method": "r²SCAN", "program": "dft", "energy_above_hull_meV_per_atom": 207, "magnetic_order": "antiferromagnetic", "kind_of_order_is_decided_in_this_method": false}, "notes_on_the_results": {"notes": ["The moments end in another state, even with no strain, so the numbers that follow may be far off, and don't count as results. With 2% less and more volume (steps of 0.02 in ln V), and the shape and atoms relaxed, in the same magnetic order, the pressure changes by +0.86 and −0.81 GPa, which is a bulk modulus of 41.7 GPa. The integral of the spin density's size, which is 0.20 μB per atom, changes by +10.25% when squeezed and by +2.09% when stretched. Those make no single slope, as where the spin state changes. The squeezed side alone gives a d ln m/d ln V of −5.12 and the stretched side 1.05, and neither counts as a result.", "Its elastic constants didn't settle whether the structure is mechanically stable, and these results are for it with its symmetry kept.", "The remaining notes are on the crystal's structure and ground state.", "The magnetic order is undecided, since the lowest states are too close to rank with confidence. Only some starts reach its moments, and DFT often gives such a metal moments that the real one lacks, so this one's may not be real."]}, "run_times": {"this_property": ["r²SCAN relaxation in a fixed cell, 3 runs (16 atoms, 6×6×6 k-mesh, spin-polarised): from 40 s (3 steps) to 61 s (4 steps) on 16 vCPUs (AMD EPYC), summing to 2.5 min."]}}